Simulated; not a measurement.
{"formula": "Ba4TeSe2S", "space_group": "Imma", "property": "dielectric response", "method": {"name": "r²SCAN perturbation theory for the field, and r²SCAN+rVV10 finite displacements for the vibrations, at 0 K", "program": "dft", "known_error": "In our tests against measurements, in r²SCAN, electronic permittivities of main-group and closed-shell compounds were typically 4% too high (65 crystals), and static ones under 20 were 4% off (85, mostly measured at room temperature)."}, "notes": ["The indices and the reflectance, at normal incidence, hold well below the gap and above the vibrations, and the polarisability is by Clausius and Mossotti's relation. A single permittivity is a mean over directions, and the single index and the reflectance follow from the mean electronic permittivity. The principal indices are listed lowest first, and the birefringence is their spread.", "Tensors have x along a and y in the plane of a and b, and a Born tensor is that of the atom at its site's listed position, with a row for each direction of the field. An element's sites are numbered in the structure's order.", "The listed frequencies are harmonic, at Γ and transverse, with each degenerate set given once. Stability away from Γ wasn't calculated.", "The values leave out spin–orbit coupling.", "The remaining notes are on the crystal's structure and ground state.", "The gap in r²SCAN+rVV10 is typically 20 to 30% too narrow, by our tests.", "With spin–orbit coupling a gap in r²SCAN+rVV10 is usually too narrow, so it needn't be nearer the real one than the gap without."], "structure": {"cell": {"a": 9.42, "b": 9.427, "c": 13.33}, "sites": [["Ba", "8h", 0, 0.01, 0.747], ["Ba", "8i", 0.2448, 0.25, 0.5047], ["Te", "4c", 0.25, 0.25, 0.25], ["Se", "4a", 0, 0, 0], ["Se", "4d", 0.25, 0.25, 0.75], ["S", "4b", 0, 0, 0.5]], "relaxed_in": "r²SCAN+rVV10", "starting_structure": "a calculated one from the Alexandria database"}, "values": {"static_permittivity": 13.1, "electronic_permittivity": 4.88, "ionic_permittivity": 8.18, "refractive_index": 2.21, "principal_refractive_indices": [2.207, 2.21, 2.212], "birefringence": 0.006, "reflectance_below_the_gap": 0.142, "electronic_polarisability_Å3_per_formula_unit": 39.9, "static_permittivity_tensor": [[12.9, 0, 0], [0, 13.0, 0], [0, 0, 13.3]], "electronic_permittivity_tensor": [[4.89, 0, 0], [0, 4.88, 0], [0, 0, 4.87]], "born_charges_e": [{"site": "Ba1", "mean": 2.54, "tensor": [[2.57, 0, 0], [0, 2.56, 0.01], [0, 0, 2.48]]}, {"site": "Ba2", "mean": 2.55, "tensor": [[2.51, 0, 0], [0, 2.53, 0], [0.01, 0, 2.6]]}, {"site": "Te", "mean": -2.37, "tensor": [[-2.4, 0, 0], [0, -2.4, 0], [0, 0, -2.32]]}, {"site": "Se1", "mean": -2.54, "tensor": [[-2.51, 0, 0], [0, -2.53, -0.02], [0, -0.01, -2.59]]}, {"site": "Se2", "mean": -2.58, "tensor": [[-2.61, 0, 0], [0, -2.61, 0], [0, 0, -2.53]]}, {"site": "S", "mean": -2.66, "tensor": [[-2.64, 0, 0], [0, -2.63, 0.02], [0, 0.01, -2.72]]}], "infrared_active_frequencies_cm-1": [49, 51, 51, 51, 53, 78, 82, 95, 97, 99, 99, 103, 103, 111, 113, 115, 119, 124, 125, 128, 129, 131, 134, 155, 158, 166, 173], "permittivity_that_each_adds": [0.0, 0.15, 0.0, 0.16, 0.0, 0.81, 0.0, 0.81, 0.33, 0.73, 1.22, 0.01, 0.0, 0.37, 0.07, 0.05, 0.28, 0.71, 0.64, 0.06, 0.52, 0.07, 0.63, 0.01, 0.31, 0.23, 0.0], "other_optical_frequencies_cm-1": [51, 56, 56, 60, 60, 81, 87, 87, 89, 90, 100, 107, 118, 118, 129, 134, 135, 144], "highest_polar_longitudinal_frequency_cm-1": 197}, "ground_state": {"method": "r²SCAN+rVV10", "program": "dft", "energy_above_hull_meV_per_atom": 32, "magnetic_order": "none"}, "notes_on_the_results": {"notes": ["Of the 8.18 that the ions add to the mean permittivity, 1.22 comes from the vibration at 99 cm⁻¹ (kinetic energy 70% Se and 18% Ba), 0.81 from that at 78 cm⁻¹ (71% Ba and 25% Te) and 0.81 from that at 95 cm⁻¹ (81% Se and 17% Ba). The lowest vibration that adds 0.1 or more is at 51 cm⁻¹ (67% Ba, 17% Te and 15% Se), and adds 0.15. The polar vibrations' mean frequency, weighted by what each adds and taken over inverse squares, is 100 cm⁻¹.", "The lowest optical vibration's kinetic energy is 49% Ba, 36% Te and 15% Se, and the highest one's 86% S and 12% Se.", "The structure's symmetry forbids piezoelectricity."]}, "run_times": {"this_property": ["r²SCAN+rVV10 finite-difference Γ-point phonons with their ground state (16 atoms, 3×3×3 k-mesh): 99 s on 16 vCPUs (AMD EPYC).", "r²SCAN DFPT permittivity and Born charges with their ground state (16 atoms, 3×3×3 k-mesh, further k-points of its own for the field's response): 54 s on 16 vCPUs (Intel Xeon).", "Together these used 41 vCPU-minutes."]}}